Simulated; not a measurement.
{"formula": "Cd3SeS2", "space_group": "Fdd2", "property": "point defect", "of": {"defect": "In on Cd's site", "site": ["Cd", "16b", 0.007, 0.0815, 0.5045]}, "method": {"name": "HSE06 supercell at one k-point, with the atoms held where r²SCAN+rVV10 left them after a search in PBEsol, and corrected for its size", "program": "VASP 6.6.1, with our DFT code for the band gap and the permittivities, and pydefect 0.10.1 for the correction"}, "notes": ["Only the nearest neighbours are listed, so longer bonds may be left out.", "A shallow level's depth isn't the hybrid's own, since the model takes its mass and permittivity from the study in r²SCAN.", "The remaining notes are on the crystal's structure and ground state.", "The gap in r²SCAN+rVV10 is typically 20 to 30% too narrow, by our tests."], "caution": "Some of these results are doubtful; see the notes after them.", "values": {"host_band_gap_eV": 1.89, "stable_charges": [1, 0], "transition_levels": [{"charges": "+1/0", "above_valence_band_eV": 1.87, "below_conduction_band_eV": 0.02, "kind": "shallow donor"}]}, "structure": {"cell": {"a": 8.391, "b": 25.18, "c": 11.857}, "sites": [["Cd", "16b", 0.0003, 0.2462, 0], ["Cd", "16b", 0.007, 0.0815, 0.5045], ["Cd", "16b", 0.0073, 0.4174, 0.5066], ["Se", "16b", 0.0007, 0.3317, 0.1283], ["S", "8a", 0, 0, 0.1292], ["S", "8a", 0, 0, 0.6293], ["S", "16b", 0.0004, 0.1656, 0.1284]], "relaxed_in": "r²SCAN+rVV10", "starting_structure": "a calculated one from the Alexandria database"}, "ground_state": {"method": "r²SCAN+rVV10", "program": "our DFT code", "energy_above_hull_meV_per_atom": 5, "magnetic_order": "none"}, "notes_on_the_results": {"notes": ["Charges from +1 to −1 were calculated, in a supercell of 72 atoms whose images lie 11.9 Å apart. There, at one mean-value k-point, away from Γ, VASP relaxed 13 defect structures with PBEsol, and then, with r²SCAN+rVV10, the best at each charge that the defect held. A relaxation stops, often at its first step in the second functional, once it is predicted to gain under 4 meV more in the first or 8 meV in the second, and that gain is counted. One that runs out of steps may have up to 50 meV left. The size correction (after Kumagai and Oba) uses a static permittivity of 9.3. Of three sites it is on the one that is lowest at a charge of +1, by 0.05 and 0.05 eV in PBEsol. Its other charges were started only there, and on another site its levels may differ.", "VASP then ran HSE06 on two of the defect's structures and on the perfect cell, with the atoms held. Those are the states that were stable in r²SCAN or might become so, and the hybrid hasn't tested any other charge. The valence-band top is the perfect cell's highest level, moved by r²SCAN's step from its k-point to the true top, and the gap of 1.9 eV is HSE06's by our DFT code.", "As the Fermi level rises through the gap, the defect's charge goes from +1 to 0. (+1/0) is shallow: no deeper state of its electron was found, and a hydrogen-like model with a calculated band mass of 0.14 free-electron masses binds it by roughly 0.023 eV. No negative state was found to be stable in the gap.", "Counting from the valence-band top, the study from r²SCAN+rVV10's energies, in the same gap, has (+1/0) shallow, about 0.023 eV from the conduction-band bottom by a hydrogen-like model.", "At a charge of +1, it has 2 S at 2.47 Å and 2 Se at 2.57 Å, where Cd had 2 S at 2.53 Å and 2 Se at 2.63 Å.", "At a charge of −1 the extra electrons spread widely from each of the search's usual starting structures that settled in PBEsol, whose conduction band lies too low. So four distorted starting structures were relaxed again at a k-point where that band lies 0.69 eV higher. The lowest structure that kept those electrons localised was relaxed in r²SCAN+rVV10 at the usual k-point, and kept them there too."], "on_the_method": {"known_error": "Twenty donors' levels were 0.13 eV from measured ones on average, but the eight deeper than 0.1 eV were 0.3 off and the worst 1.2."}}, "run_times": {"this_property": ["Our DFT code, r²SCAN single point (24 atoms, 25 k-points): 76 s on 4 vCPUs (AMD EPYC).", "Our DFT code, r²SCAN single point (24 atoms, 75 k-points): 25 s on 16 vCPUs (AMD EPYC).", "Our DFT code, r²SCAN single point with band energies (24 atoms, 25 k-points, bands at 33 k-points): 31 s on 16 vCPUs (AMD EPYC).", "Our DFT code, r²SCAN single point with band energies (24 atoms, 25 k-points, bands at 4 k-points): 43 s on 4 vCPUs (AMD EPYC).", "Our DFT code, HSE06 single point (24 atoms, 32 k-points): 5.1 min on 32 vCPUs (AMD EPYC).", "Our DFT code, r²SCAN single point with band energies (24 atoms, 32 k-points, bands at 4 k-points): 32 s on 4 vCPUs (AMD EPYC).", "Our DFT code, r²SCAN DFPT Γ-point phonons, permittivity and Born charges with their ground state (24 atoms, 48 k-points, 160-point k-mesh for the density and further k-points of its own for the field's response): 8.0 min on 16 vCPUs (AMD EPYC).", "pydefect, finite-size charge corrections, 17 runs: 2 to 3 s each on 4 vCPUs (AMD EPYC), summing to 37 s.", "Its runs, timed or not, include those on the perfect crystal, and the semilocal search for the defect's structures."]}}